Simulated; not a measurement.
{"formula": "SrTiRhP2", "space_group": "I-4m2", "property": "plasma frequency and Fermi velocity", "method": {"name": "r²SCAN", "program": "The DFT code and BoltzTraP2 26.3.1", "known_error": "In our tests on 28 metals, its plasma frequencies missed the measured ones by 13% in the median and were mostly too high, most of all in the magnets Fe and FeSn, at 1.7 and 2.6 times the measured."}, "notes": ["BoltzTraP2 interpolated the bands from 210 irreducible k-points. The sums over the Fermi surface are at 300 K, without spin–orbit coupling. The plasma frequency is Drude's, unscreened. All electrons are taken to have one mean free path λ, which isn't calculated. Correlations that make electrons heavier are left out."], "structure": {"cell": {"a": 3.938, "c": 12.524}, "sites": [["Sr", "2a", 0, 0, 0], ["Ti", "2c", 0, 0.5, 0.25], ["Rh", "2d", 0, 0.5, 0.75], ["P", "4e", 0, 0, 0.3629]], "relaxed_in": "r²SCAN", "starting_structure": "a calculated one from the Alexandria database"}, "values": {"plasma_frequency_eV": 2.92, "rms_fermi_velocity_1e5_m_per_s": 3.96, "resistivity_times_mean_free_path_1e-16_ohm_m2": 23.3, "lowest_plasma_frequency_eV": 1.54, "highest_plasma_frequency_eV": 3.4, "resistivity_times_mean_free_path_along_best_axis_1e-16_ohm_m2": 17.3, "resistivity_times_mean_free_path_along_worst_axis_1e-16_ohm_m2": 77.9}, "ground_state": {"method": "r²SCAN", "program": "dft", "energy_above_hull_meV_per_atom": 69, "magnetic_order": "none"}, "notes_on_the_results": {"notes": ["The plasma frequency is 3.40 eV in the ab plane and 1.54 along c, with a root mean square of 2.92. On their own k-mesh, these sums have 0.40 states per eV and atom at the Fermi level.", "The resistivity times λ is 17.3 × 10⁻¹⁶ Ω m² in the ab plane and 77.9 along c, with a harmonic mean of 23.3."]}, "run_times": {"this_property": ["r²SCAN single point with band energies, 3 runs (5 atoms, 512 k-points): from 13 s (bands at 87 k-points) to 28 s (bands at 320 k-points) on 4 vCPUs (AMD EPYC), summing to 59 s.", "BoltzTraP2, band interpolation and Boltzmann transport, 2 runs (5 atoms, 4 bands): 3 s (87 irreducible k-points) and 3 s (210 irreducible k-points) on 4 vCPUs (Intel Xeon).", "Together these used 4.3 vCPU-minutes."]}}